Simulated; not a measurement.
{"formula": "LaAl", "space_group": "Cmcm", "property": "relaxed structure and ground state", "method": {"name": "PBE0", "program": "dft", "in_general": "The crystal is relaxed with density functional theory in a plane-wave PAW code, using PBE0, a hybrid functional with a quarter of exact exchange, with spin. DFT starts from a learned potential's guess (PET-MAD or PET-OMat) where that lies near the starting structure, and from the starting structure too where the guess goes far. A few collinear magnetic orders are tried wherever a moment survives, and the relaxation keeps the starting symmetry unless such an order lowers it. All this is at 0 K, for perfectly ordered crystals, without zero-point energy, spin–orbit coupling, a Hubbard U or long-range dispersion forces. Here r²SCAN relaxes each crystal first and searches its magnetic orders. PBE0 then relaxes it again on a coarser k-mesh, and its energy is corrected to the usual mesh by the change that r²SCAN shows between the two. In HSE06, where we tested it, that leaves an error of about 2 meV per atom in an insulator, and up to 20 in a metal. Where both functionals give a crystal no moments and a gap of over 0.15 eV, and r²SCAN shows that the coarser mesh displaces its structure, that is corrected in the same way."}, "notes": ["PBE0 began from r²SCAN's result, and ran on a coarser k-mesh. Its energy is corrected to the usual mesh by the change that r²SCAN shows between the two, which in a metal leaves it uncertain by 5 to 20 meV per atom."], "structure": {"cell": {"a": 9.462, "b": 7.791, "c": 5.765}, "sites": [["La", "8g", 0.178, 0.3354, 0.25], ["Al", "4a", 0, 0, 0], ["Al", "4c", 0, 0.6962, 0.25]], "relaxed_in": "PBE0", "starting_structure": "a calculated one from the Materials Project", "before_relaxation": {"space_group": "Cmcm", "cell": {"a": 9.471, "b": 7.795, "c": 5.742}, "sites": [["La", "8g", 0.1774, 0.3357, 0.25], ["Al", "4a", 0, 0, 0], ["Al", "4c", 0, 0.6983, 0.25]]}}, "values": {"volume_Å3_per_atom": 26.56, "density_g_per_cm3": 5.19, "formation_energy_eV_per_atom": -0.522, "band_gap_eV": 0.0, "magnetic_order": "none"}, "notes_on_the_results": {"notes": ["Relaxed LaAl: space group Cmcm, 8 atoms in the primitive cell, 26.56 Å³ per atom, 5.19 g/cm³", "Neighbours: La has 8 Al at 3.23 to 3.61 Å and 5 La (1 at 3.37, 2 at 3.45 and 2 at 3.86 Å). Al1 has 4 Al (2 at 2.77 and 2 at 2.88 Å) and 8 La (4 at 3.43 and 4 at 3.61 Å) [icosahedron]. Al2 has 2 Al at 2.77 Å (63° apart) and 8 La (2 at 3.23, 2 at 3.28 and 4 at 3.35 Å).", "Formation energy: −0.522 eV per atom, from double hcp La (space group P6_3/mmc) and fcc Al (space group Fm-3m).", "Magnetism: no moments. No lower state with moments came from a search in r²SCAN.", "r²SCAN had relaxed the crystal to 26.56 Å³ per atom.", "Band gap (PBE0): none, so it is a metal."]}, "run_times": {"this_calculation": ["r²SCAN single point, 7 runs (8 atoms): from 7 s (75 k-points) to 19 s (420 k-points) on 4 vCPUs, summing to 1.7 min.", "r²SCAN relaxation (8 atoms, 180 k-points, 5 steps): 7 s on 16 vCPUs (AMD EPYC).", "PBE0 relaxation (8 atoms, 75 k-points, 4 steps): 4.0 min on 16 vCPUs (Intel Xeon).", "Together these used 73 vCPU-minutes."]}}